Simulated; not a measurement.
{"molecule": "SiF(NCO)", "what": "The cross section and rate for the ionisation of fluoro(isocyanato)silicon by electrons, with its polarisability, in the gas", "formula": "CFNOSi", "ligands": {"NCO": "isocyanato"}, "about": "Each species is calculated as one molecule in vacuum, in its lowest form found. Molecules are chosen to fill series, and some have never been made.", "series": ["The ions of Si(NCO)X, in the gas", "The ions of SiFX, in the gas", "The ions of SiFₙ(NCO), in the gas", "The ions of SiF₂₋ₙ(NCO)ₙ, in the gas"], "method": {"structure": "The lowest form found of the neutral, a singlet, from starts that the learned potential OrbMol-v2 proposed. It was relaxed in ωB97X-D3(BJ), in PySCF.", "cross_section": "The binary-encounter-Bethe (BEB) model of Kim and Rudd (Phys. Rev. A 50, 3954), a formula with no fitted constant, on the binding and kinetic energies of Hartree–Fock orbitals from PySCF 2.15.1. Those are in def2-TZVP. The level with the largest share (95%) of the orbital that ωB97X-D3(BJ)'s ion lacks is moved to ωB97M-V's vertical ionisation energy, as is any that lies above that, and the others keep Hartree–Fock's energies, which are often too deep. The rates depend strongly on those levels, so they're rougher than the peak. It's the total over all the ions that a collision gives, but leaves out excitation followed by autoionisation. Orbitals of like energies are listed together. Atoms beyond Ne have that basis uncontracted, and SBKJC core potentials, after Huo and Kim (Chem. Phys. Lett. 319, 576). Ionisation from those cores is left out.", "on_G₀W₀'s_levels": "The same sum, on ωB97X-D3(BJ)'s orbitals in that basis, with their binding energies from PySCF's G₀W₀ (density-fitted, by analytic continuation), and with no level moved. Each estimates a band of the photoelectron spectrum, without spin–orbit coupling, though beyond about 20 eV a real band often breaks up into satellites. Levels that DFT puts deeper than 40 eV only keep DFT's energies, and are marked so. A level's make-up is Löwdin's, in the free atoms' orbitals.", "dipole_and_polarisability": "ωB97M-V without its VV10 term, in PySCF, with all electrons in x2c-TZVPPall and diffuse functions. The polarisability is the electronic part alone, from the dipole in small static fields."}, "checks_against_measurements": ["On 13 measured peak cross sections of main-group molecules (etchants, CO2 and halides of Si, Ga, Ge and Sn), BEB on Hartree–Fock's levels is off by a mean of 1.54 Å² (20.6%), and it misses the limits that were set beforehand (20% in values, 50% in their differences, and 85% of those with the right sign). Its mean signed error is -9.8%, and its largest is 3.71 Å². Its differences between related molecules are 38% off, and 10 of the 11 that are clearly not zero have the right sign. On those 13, BEB on G₀W₀'s levels is off by 22.7%, and misses the limits too. On 7 more (alcohols, oxides of nitrogen and C2H2), which are too few to judge, the two are off by 12.5% and 20.6%, or 16.1% and 19.5% with a rough value for SiMe4.", "The rates, and the cross sections away from the peak, aren't checked.", "On 240 measured photoelectron bands up to 20 eV, of 50 small closed-shell molecules with no metal (matched in order), G₀W₀ is off by a mean of 0.24 eV (1.6%) and at most 1.0 eV, which passes the limit of 3% that was set beforehand. On 58 measured first bands of closed shells, many with heavy atoms, G₀W₀ is off by a mean of 0.15 eV (1.3%) and at most 0.5 eV, which passes the limit of 3% that was set beforehand. Radicals' aren't checked.", "On 16 measured polarisabilities (of hydrides, halides, three metallocenes and OsO4), ωB97M-V is off by a mean of 0.31 Å³ (3.6%), which passes the limit of 6% that was set beforehand, as do its trends. It had no case like this one, so this counts as unchecked."], "vertical_ionisation_energy_eV": {"ωB97M-V": 10.28, "PBE0-D3(BJ)": 10.11, "r²SCAN-D4": 9.93, "B2GP-PLYP-D3(BJ)": 10.18, "CCSD(T)": 10.32}, "Hartree–Fock_orbitals_[binding_eV,kinetic_eV,electrons]": [[10.4, 25.4, 2, "moved to the ionisation energy"], [13.0, 48.6, 2], [13.6, 47.4, 2], [17.9, 65.1, 4], [18.4, 61.1, 4], [19.6, 70.5, 2], [20.5, 72.5, 2], [22.8, 48.9, 2], [34.5, 58.4, 2], [40.5, 75.3, 2], [43.5, 102.5, 2], [310.9, 436.0, 2], [424.4, 601.8, 2], [561.4, 794.4, 2], [715.6, 1013.4, 2]], "BEB_cross_section_Å²": {"12 eV": 0.246, "15 eV": 0.838, "20 eV": 2.01, "30 eV": 4.36, "50 eV": 6.61, "70 eV": 7.36, "100 eV": 7.49, "200 eV": 6.36, "500 eV": 3.95, "1000 eV": 2.45}, "its_peak": {"eV": 90, "Å²": 7.51}, "BEB_rate_coefficient_for_Maxwellian_electrons_m³_per_s": {"kT = 2 eV": {"value": 1.3e-16, "with_the_methods'_highest_and_lowest_ionisation_energies": [1.3e-16, 1.6e-16]}, "kT = 3 eV": {"value": 1.1e-15, "with_the_methods'_highest_and_lowest_ionisation_energies": [1.1e-15, 1.3e-15]}, "kT = 5 eV": {"value": 7.7e-15, "with_the_methods'_highest_and_lowest_ionisation_energies": [7.7e-15, 8.3e-15]}, "kT = 10 eV": {"value": 4.4e-14, "with_the_methods'_highest_and_lowest_ionisation_energies": [4.3e-14, 4.5e-14]}}, "on_G₀W₀'s_levels": {"G₀W₀_levels_[binding_eV,kinetic_eV,electrons,make-up]": [[10.4, 31.6, 2, "44% Si 3s, 21% Si 3p"], [12.1, 52.2, 2, "56% N 2p, 36% O 2p"], [12.6, 50.6, 2, "43% N 2p, 29% O 2p"], [15.9, 78.0, 4, "86% F 2p"], [16.6, 46.0, 2, "39% O 2p, 36% C 2p"], [16.6, 50.8, 2, "33% O 2p, 29% C 2p"], [17.5, 69.1, 2, "55% F 2p"], [18.1, 73.2, 2, "57% O 2p"], [20.4, 46.0, 2, "46% N 2p"], [29.4, 59.9, 2, "46% N 2s, 26% C 2p"], [34.6, 76.6, 2, "55% O 2s"], [37.3, 102.7, 2, "87% F 2s"], [284.0, 435.2, 2, "99% C 1s", "DFT's"], [393.0, 601.2, 2, "100% N 1s", "DFT's"], [524.8, 793.7, 2, "100% O 1s", "DFT's"], [673.9, 1012.9, 2, "100% F 1s", "DFT's"]], "BEB_cross_section_Å²": {"12 eV": 0.198, "15 eV": 0.875, "20 eV": 2.38, "30 eV": 5.05, "50 eV": 7.56, "70 eV": 8.35, "100 eV": 8.45, "200 eV": 7.13, "500 eV": 4.41, "1000 eV": 2.73}, "its_peak": {"eV": 88, "Å²": 8.5}, "BEB_rate_coefficient_for_Maxwellian_electrons_m³_per_s": {"kT = 2 eV": 1.3e-16, "kT = 3 eV": 1.2e-15, "kT = 5 eV": 8.7e-15, "kT = 10 eV": 5e-14}, "agreement": "Its first level, at 10.39 eV, is 1% above ωB97M-V's vertical ionisation energy. Its peak is 13% above that on Hartree–Fock's levels, and its rate at kT = 3 eV is 8% above theirs."}, "in_ωB97M-V": {"dipole_moment_D": 1.11, "mean_polarisability_Å³": 7.57}, "atoms_in_ωB97X-D3(BJ)_Å": "Si 0.000 0.000 0.000; F 1.178 1.087 0.140; O -1.216 -1.085 -3.558; C -0.685 -0.600 -2.646; N -0.104 -0.069 -1.730", "run_times": ["ωB97X-D3(BJ) relaxations of a neutral species, with its vibrations, and its single points in four functionals and with spin–orbit coupling, and its ions at that structure, its Hartree–Fock orbitals and its dipole in small fields, in PySCF (5 atoms): 324 s on 4 vCPUs (AMD EPYC).", "ωB97X-D3(BJ) single points of a neutral and its cation, with the neutral's Hartree–Fock orbitals and G0W0 levels, in PySCF (5 atoms): 35 s on 4 vCPUs (Intel Xeon)."]}